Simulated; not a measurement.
{"subject": "Diffusion of Se along the Σ5 (310)[001] symmetric tilt boundary of Rh (fcc)", "series": ["Solutes and the host's own atoms diffusing along the Σ5 (310)[001] symmetric tilt boundary of Rh (fcc), in which the moving element changes", "Diffusion of Se along grain boundaries of Rh (fcc), in which the boundary changes", "Diffusion of Se along the Σ5 (310)[001] symmetric tilt boundary of metals, in which the host changes"], "method": "Plane-wave PAW r²SCAN, at a cutoff of 450 eV, with no spin–orbit coupling, zero-point energy, tunnelling or entropy. The periodic cell has 152 sites and one defect, 9.7 Å from its images. Its size is fixed, as are the atoms at its second boundary, 11.8 Å away. The perfect crystal's cell has 108 sites, and meshes that are about as dense. A learned potential proposed the defect's forms and the hops between them, some of several atoms at once, within about 4.5 Å of the boundary. An optimiser of ours then relaxed on r²SCAN's forces the forms that might be lowest, and the forms and saddles of the lowest routes, aiming at 0.03 eV/Å, on 4 k-points and with a Gaussian smearing of 0.25 eV. Those runs had no spin. It passed by those of the host's hops that the potential, corrected by the case's DFT results, put about 0.3 eV or more under their route's top. For some lesser hop it found only a path that stays under the route's top, and no saddle. Hops in which atoms pass from site to site in a ring round the cell were left out. Each relaxed hop was traced from end to end, in steps that move no atom by more than about 1 Å, so a short one may have no points but its ends and its top. No frequencies were calculated. Each energy is a single point on 28 k-points, with a search for lower electronic states, extrapolated from a smearing of 0.15 eV. There the program solves a few k-points and interpolates to the rest, and the search's trials take a coarser mesh. The other methods are such single points on r²SCAN's deciding structures, on 28 k-points, scaled to their own volume of Rh: PBEsol (360 eV, lengths × 0.9943) and RPBE (360 eV, lengths × 1.0142). Lengths, charges and moments are r²SCAN's. A route is a chain of hops that carries Se on without end, at least partly along the named direction, and its migration barrier is its highest point over that defect's lowest form. A guest and its vacancy or extra atom travel together, within about half the cell's width, so routes on which they part are left out. Each activation energy counts from the lowest state in its own cell, so where the boundary binds the mover it can have a higher one than the crystal and still carry more. An activation energy adds the cost of forming that defect from the lowest state of Se in the same cell, with the host's atoms taken from or given to the perfect crystal.", "known_errors": "In random cases without a gap, a second search, twice as hard and on another potential, changed the easiest direction's value by 0.03 eV on average (2% of the mean value), and by over 0.1 eV in 4 of 32, and the other direction's by 0.02 eV on average (1% of the mean value), and by over 0.1 eV in 3 of 32. In tests, mostly of metals' grain boundaries, a new search in a cell of about twice the area changed the easiest direction's value by 0.15 eV on average (8% of the mean value), and by over 0.1 eV in 7 of 12, and the other direction's by 0.13 eV on average (6% of the mean value), and by over 0.1 eV in 3 of 11. One ordered boundary or interface at 0 K isn't a real one, which is more disordered and has many routes.", "lab_check": "This sort missed its lab check, of activation energies in metals. Differences between guests in one metal were off by 0.41 eV, or 148% of their measured size. Differences between metals' self-diffusion were off by 0.50 eV, or 54% of their measured size. Most guests' measurements are of the triple product, which includes segregation, and were compared with the route's top over the guest in the perfect crystal. The median of three of our higher-energy boundaries stood for a polycrystal. Each was taken in its easiest direction, though a real polycrystal needs the harder ones too.", "clean_boundary": {"method": "r²SCAN", "crystal": "fcc", "sigma": 5, "disorientation_deg": 36.87, "energy_J_m2": 1.458, "excess_volume_A": 0.35, "work_of_separation_J_m2": 4.14, "roomiest_hole_radius_A": 2.08, "roomiest_hole_radius_in_the_bulk_A": 1.9, "repeat_in_coincidence_cells": 1, "found_by": "A search of 3,467 trials on interatomic potentials, ranked by the learned PET-MAD, varied the grains' slide, the boundary's number of atoms and its repeat, at the crystal's composition. r²SCAN relaxed the lowest candidates, and this is the lowest of those that ended soundly, or the simplest that ties with it."}, "doubts": ["Some of these results are doubtful; see the notes after them."], "in_the_perfect_crystal": [{"defect": "Se on a site", "searched": {"PET-MAD": {"starts": 5, "forms": 1}, "r²SCAN": {"forms": 1}}, "forms": [{"form": "A", "Se": {"neighbours_A": {"Rh": [2.7, 2.7, 2.7, 2.71, 2.71, 2.71, 2.72, 2.72, 2.72, 2.72, 2.73, 2.73]}, "next_atom_beyond_those_A": 3.78, "Voronoi_volume_A3": 14.1, "from_the_nearest_Rh_site_A": 0.02, "Bader_charge_e": -0.11}, "over_the_lowest_form_eV": {"r²SCAN": 0.0}}], "lowest_form_over_the_lowest_state_of_Se_here_eV": {"r²SCAN": 0.0, "PBEsol": 0.0, "RPBE": 0.0}}, {"defect": "Se in place of Rh, with one Rh vacancy", "searched": {"PET-MAD": {"starts": 20, "forms": 4, "paths": 8}, "r²SCAN": {"forms": 1, "paths": 2}}, "forms": [{"form": "A", "Se": {"neighbours_A": {"Rh": [2.49, 2.5, 2.5, 2.5, 2.75, 2.76, 2.94, 2.95, 2.95, 2.95, 3.15]}, "next_atom_beyond_those_A": 3.48, "Voronoi_volume_A3": 15.9, "from_the_nearest_Rh_site_A": 0.45, "Bader_charge_e": -0.1}, "emptiest_Rh_site_before_it_was_emptied": {"neighbours_A": {"Rh": [2.69, 2.69, 2.69, 2.69, 2.69, 2.69, 2.69, 2.69, 2.69, 2.69, 2.69, 2.69]}, "next_atom_beyond_those_A": 3.8, "Voronoi_volume_A3": 13.7}, "nearest_atom_to_that_site_now_A": 2.24, "Se_to_that_A": 2.24, "over_the_lowest_form_eV": {"r²SCAN": 0.0}}], "lowest_form_over_the_lowest_state_of_Se_here_eV": {"r²SCAN": 1.18, "PBEsol": 1.47, "RPBE": 1.14}, "main_hops": [{"hop": 1, "between_forms": ["A", "A"], "atoms_that_move_A": [["Se", 1.79]], "Se_at_the_top": {"neighbours_A": {"Rh": [2.37, 2.37, 2.37, 2.37]}, "next_atom_beyond_those_A": 3.01, "Voronoi_volume_A3": 17.0, "Bader_charge_e": -0.03}, "top_over_its_two_ends_eV": {"r²SCAN": [0.27, 0.27]}, "top_over_the_lowest_form_eV": {"r²SCAN": 0.27}}, {"hop": 2, "between_forms": ["A", "A"], "atoms_that_move_A": [["Rh", 2.66]], "Rh_at_the_top": {"neighbours_A": {"Se": [2.34], "Rh": [2.49, 2.49, 2.66, 2.73, 2.74]}, "next_atom_beyond_those_A": 3.24, "Voronoi_volume_A3": 17.4, "Bader_charge_e": 0.07}, "top_over_its_two_ends_eV": {"r²SCAN": [1.44, 1.44]}, "top_over_the_lowest_form_eV": {"r²SCAN": 1.44}}], "lowest_route_in_any_direction": {"hops_in_a_repeat": 4, "repeat_A": 2.69, "highest_hop": 2, "migration_barrier_eV": {"r²SCAN": 1.44, "PBEsol": 1.56, "RPBE": 1.34}}}, {"defect": "Se as an interstitial, or on a site beside an interstitial Rh atom", "not_calculated": "The learned potential put this defect's forms, and any routes that it found, over 1 eV above another's."}], "at_the_boundary": [{"defect": "Se on a site", "searched": {"PET-MAD": {"starts": 23, "forms": 7}, "r²SCAN": {"forms": 1}}, "forms": [{"form": "A", "Se": {"height_A": 0.66, "neighbours_A": {"Rh": [2.42, 2.53, 2.53, 2.55, 2.58, 2.78, 2.78, 2.8, 2.81]}, "next_atom_beyond_those_A": 3.31, "Voronoi_volume_A3": 14.6, "from_the_nearest_Rh_site_A": 0.08, "Bader_charge_e": -0.2}, "over_the_lowest_form_eV": {"r²SCAN": 0.0}}], "lowest_form_over_the_lowest_state_of_Se_here_eV": {"r²SCAN": 0.0, "PBEsol": 0.0, "RPBE": 0.0}}, {"defect": "Se in place of Rh, with one Rh vacancy", "searched": {"PET-MAD": {"starts": 167, "forms": 148, "paths": 418}, "r²SCAN": {"forms": 11, "paths": 9, "further_tops_looked_at": 13}}, "forms": [{"form": "A", "Se": {"height_A": 0.56, "neighbours_A": {"Rh": [2.44, 2.47, 2.47, 2.52, 2.55, 2.55]}, "next_atom_beyond_those_A": 3.13, "Voronoi_volume_A3": 16.3, "from_the_nearest_Rh_site_A": 0.79, "Bader_charge_e": -0.14}, "emptiest_Rh_site_before_it_was_emptied": {"height_A": 1.77, "neighbours_A": {"Rh": [2.45, 2.6, 2.63, 2.63, 2.64, 2.64, 2.67, 2.67, 2.72, 2.72]}, "next_atom_beyond_those_A": 3.56, "Voronoi_volume_A3": 14.3}, "nearest_atom_to_that_site_now_A": 1.94, "Se_to_that_A": 1.94, "over_the_lowest_form_eV": {"r²SCAN": 0.0}}, {"form": "B", "Se": {"height_A": 0.73, "neighbours_A": {"Rh": [2.44, 2.48, 2.48, 2.51, 2.54]}, "next_atom_beyond_those_A": 2.83, "Voronoi_volume_A3": 16.7, "from_the_nearest_Rh_site_A": 0.51, "Bader_charge_e": -0.16}, "emptiest_Rh_site_before_it_was_emptied": {"height_A": 2.27, "neighbours_A": {"Rh": [2.59, 2.59, 2.67, 2.67, 2.68, 2.68, 2.69, 2.7, 2.71, 2.71, 2.73]}, "next_atom_beyond_those_A": 3.31, "Voronoi_volume_A3": 14.2}, "nearest_atom_to_that_site_now_A": 2.14, "Se_to_that_A": 2.14, "over_the_lowest_form_eV": {"r²SCAN": 0.44}}, {"form": "C", "Se": {"height_A": 0.58, "neighbours_A": {"Rh": [2.4, 2.42, 2.54, 2.55, 2.61, 2.62, 2.68, 2.9, 2.91]}, "next_atom_beyond_those_A": 3.47, "Voronoi_volume_A3": 14.3, "from_the_nearest_Rh_site_A": 0.17, "Bader_charge_e": -0.21}, "emptiest_Rh_site_before_it_was_emptied": {"height_A": 0.58, "neighbours_A": {"Rh": [2.45, 2.59, 2.59, 2.6, 2.61, 2.7, 2.7, 2.72, 2.72]}, "next_atom_beyond_those_A": 3.22, "Voronoi_volume_A3": 14.4}, "nearest_atom_to_that_site_now_A": 2.21, "Se_to_that_A": 3.06, "over_the_lowest_form_eV": {"r²SCAN": 0.59}}, {"form": "D", "Se": {"height_A": 0.68, "neighbours_A": {"Rh": [2.37, 2.5, 2.53, 2.55, 2.62, 2.68, 2.69, 2.87, 2.88]}, "next_atom_beyond_those_A": 3.46, "Voronoi_volume_A3": 14.5, "from_the_nearest_Rh_site_A": 0.16, "Bader_charge_e": -0.21}, "emptiest_Rh_site_before_it_was_emptied": {"height_A": 0.58, "neighbours_A": {"Rh": [2.45, 2.59, 2.59, 2.6, 2.61, 2.7, 2.7, 2.72, 2.72]}, "next_atom_beyond_those_A": 3.22, "Voronoi_volume_A3": 14.4}, "nearest_atom_to_that_site_now_A": 2.28, "Se_to_that_A": 3.14, "over_the_lowest_form_eV": {"r²SCAN": 0.65}}, {"form": "E", "Se": {"height_A": 0.66, "neighbours_A": {"Rh": [2.42, 2.54, 2.54, 2.56, 2.57, 2.73, 2.73, 2.75, 2.84]}, "next_atom_beyond_those_A": 3.28, "Voronoi_volume_A3": 14.4, "from_the_nearest_Rh_site_A": 0.08, "Bader_charge_e": -0.19}, "emptiest_Rh_site_before_it_was_emptied": {"height_A": 1.77, "neighbours_A": {"Rh": [2.45, 2.6, 2.63, 2.63, 2.64, 2.64, 2.67, 2.67, 2.72, 2.72]}, "next_atom_beyond_those_A": 3.56, "Voronoi_volume_A3": 14.3}, "nearest_atom_to_that_site_now_A": 2.19, "Se_to_that_A": 4.58, "over_the_lowest_form_eV": {"r²SCAN": 0.66}}, {"form": "F", "Se": {"height_A": 0.67, "neighbours_A": {"Rh": [2.41, 2.46, 2.55, 2.55, 2.59, 2.66, 2.69, 2.84, 2.85]}, "next_atom_beyond_those_A": 3.29, "Voronoi_volume_A3": 14.2, "from_the_nearest_Rh_site_A": 0.14, "Bader_charge_e": -0.2}, "emptiest_Rh_site_before_it_was_emptied": {"height_A": 0.58, "neighbours_A": {"Rh": [2.45, 2.59, 2.59, 2.6, 2.61, 2.7, 2.7, 2.72, 2.72]}, "next_atom_beyond_those_A": 3.22, "Voronoi_volume_A3": 14.4}, "nearest_atom_to_that_site_now_A": 2.27, "Se_to_that_A": 3.7, "over_the_lowest_form_eV": {"r²SCAN": 0.79}}, {"form": "G", "Se": {"height_A": 0.21, "neighbours_A": {"Rh": [2.29, 2.29, 2.39, 2.39, 2.59, 2.85]}, "next_atom_beyond_those_A": 3.15, "Voronoi_volume_A3": 15.8, "from_the_nearest_Rh_site_A": 1.78, "Bader_charge_e": -0.07}, "emptiest_Rh_site_before_it_was_emptied": {"height_A": 0.58, "neighbours_A": {"Rh": [2.45, 2.59, 2.59, 2.6, 2.61, 2.7, 2.7, 2.72, 2.72]}, "next_atom_beyond_those_A": 3.22, "Voronoi_volume_A3": 14.4}, "nearest_atom_to_that_site_now_A": 2.13, "Se_to_that_A": 2.13, "host_atoms_well_off_their_sites": 1, "over_the_lowest_form_eV": {"r²SCAN": 1.16}}], "lowest_form_over_the_lowest_state_of_Se_here_eV": {"r²SCAN": 0.62, "PBEsol": 0.81, "RPBE": 0.59}, "main_hops": [{"hop": 1, "between_forms": ["D", "C"], "atoms_that_move_A": [["Se", 2.98]], "Se_at_the_top": {"height_A": 0.4, "neighbours_A": {"Rh": [2.28, 2.29, 2.3, 2.46, 2.64]}, "next_atom_beyond_those_A": 3.2, "Voronoi_volume_A3": 16.5, "Bader_charge_e": -0.07}, "top_over_its_two_ends_eV": {"r²SCAN": [0.58, 0.63]}, "top_over_the_lowest_form_eV": {"r²SCAN": 1.23}}, {"hop": 2, "between_forms": ["D", "one that isn't listed"], "atoms_that_move_A": [["Rh", 2.39], ["Se", 0.84]], "Se_at_the_top": {"height_A": 0.41, "neighbours_A": {"Rh": [2.33, 2.46, 2.48, 2.48, 2.59, 2.61, 2.89, 2.95, 3.09, 3.1]}, "next_atom_beyond_those_A": 3.54, "Voronoi_volume_A3": 14.2, "Bader_charge_e": -0.14}, "top_over_the_lowest_form_eV": {"r²SCAN": 1.23}}, {"hop": 3, "between_forms": ["one that isn't listed", "E"], "atoms_that_move_A": [["Rh", 1.99]], "Rh_at_the_top": {"height_A": 0.49, "neighbours_A": {"Rh": [2.51, 2.52, 2.55, 2.72, 2.81]}, "next_atom_beyond_those_A": 3.13, "Voronoi_volume_A3": 18.1, "Bader_charge_e": 0.06, "moment_muB": 0.45}, "top_over_the_lowest_form_eV": {"r²SCAN": 1.31}}, {"hop": 4, "between_forms": ["E", "B"], "atoms_that_move_A": [["Rh", 2.61]], "Rh_at_the_top": {"height_A": 1.77, "neighbours_A": {"Rh": [2.42, 2.49, 2.61, 2.65, 2.78, 2.89, 3.01], "Se": [2.51]}, "next_atom_beyond_those_A": 3.07, "Voronoi_volume_A3": 16.4, "Bader_charge_e": 0.06}, "top_over_its_two_ends_eV": {"r²SCAN": [0.67, 0.89]}, "top_over_the_lowest_form_eV": {"r²SCAN": 1.33}}, {"hop": 5, "between_forms": ["F", "G"], "atoms_that_move_A": [["Se", 2.07], ["Rh", 0.84]], "Se_at_the_top": {"height_A": 0.21, "neighbours_A": {"Rh": [2.29, 2.29, 2.34, 2.41]}, "next_atom_beyond_those_A": 2.94, "Voronoi_volume_A3": 16.9, "Bader_charge_e": -0.06}, "top_over_its_two_ends_eV": {"r²SCAN": [0.6, 0.23]}, "top_over_the_lowest_form_eV": {"r²SCAN": 1.39}}, {"hop": 6, "between_forms": ["F", "B"], "atoms_that_move_A": [["Rh", 2.38]], "Rh_at_the_top": {"height_A": 1.26, "neighbours_A": {"Se": [2.4], "Rh": [2.47, 2.56, 2.62, 2.64]}, "next_atom_beyond_those_A": 3.08, "Voronoi_volume_A3": 17.5, "Bader_charge_e": 0.05}, "top_over_its_two_ends_eV": {"r²SCAN": [0.65, 1.0]}, "top_over_the_lowest_form_eV": {"r²SCAN": 1.43}}], "lowest_route_along_[001]": {"hops_in_a_repeat": 6, "repeat_A": {"[001]": 3.8, "[1-30]": 0.0}, "highest_hop": 6, "migration_barrier_eV": {"r²SCAN": 1.43, "PBEsol": 1.48, "RPBE": 1.3}}, "lowest_route_along_[1-30]": {"highest_hop": 4, "migration_barrier_eV": {"r²SCAN": 1.33, "PBEsol": 1.34, "RPBE": 1.2}}}, {"defect": "Se as an interstitial, or on a site beside an interstitial Rh atom", "searched": {"PET-MAD": {"starts": 143, "forms": 41, "paths": 805}, "r²SCAN": {"forms": 8, "paths": 11, "further_tops_looked_at": 18}}, "forms": [{"form": "A", "Se": {"height_A": 0.73, "neighbours_A": {"Rh": [2.34, 2.34, 2.36, 2.38, 2.5, 2.51, 2.59, 2.84]}, "next_atom_beyond_those_A": 3.19, "Voronoi_volume_A3": 12.9, "from_the_nearest_Rh_site_A": 1.62, "Bader_charge_e": -0.05}, "host_atoms_well_off_their_sites": 1, "over_the_lowest_form_eV": {"r²SCAN": 0.0}}, {"form": "B", "Se": {"height_A": 1.52, "neighbours_A": {"Rh": [2.36, 2.4, 2.44, 2.46, 2.49, 2.56]}, "next_atom_beyond_those_A": 2.97, "Voronoi_volume_A3": 14.6, "from_the_nearest_Rh_site_A": 1.09, "Bader_charge_e": -0.08}, "Rh_atom_farthest_off_a_site": {"height_A": 1.13, "neighbours_A": {"Se": [2.44], "Rh": [2.47, 2.49, 2.52, 2.55, 2.57, 2.7, 2.75, 2.91]}, "next_atom_beyond_those_A": 3.15, "Voronoi_volume_A3": 14.0, "from_the_nearest_Rh_site_A": 1.62}, "Se_to_that_A": 2.44, "host_atoms_well_off_their_sites": 3, "over_the_lowest_form_eV": {"r²SCAN": 0.37}}, {"form": "C", "Se": {"height_A": 0.27, "neighbours_A": {"Rh": [2.27, 2.33, 2.33, 2.37, 2.45]}, "next_atom_beyond_those_A": 2.85, "Voronoi_volume_A3": 13.7, "from_the_nearest_Rh_site_A": 1.41, "Bader_charge_e": -0.01}, "host_atoms_well_off_their_sites": 1, "over_the_lowest_form_eV": {"r²SCAN": 0.69}}, {"form": "D", "Se": {"height_A": 0.56, "neighbours_A": {"Rh": [2.45, 2.46, 2.47, 2.5, 2.51, 2.56, 2.73, 2.97]}, "next_atom_beyond_those_A": 3.1, "Voronoi_volume_A3": 14.2, "from_the_nearest_Rh_site_A": 0.4, "Bader_charge_e": -0.12}, "Rh_atom_farthest_off_a_site": {"height_A": 1.17, "neighbours_A": {"Rh": [2.44, 2.51, 2.53, 2.57, 2.59, 2.64, 2.72, 2.75, 2.89, 2.99]}, "next_atom_beyond_those_A": 3.35, "Voronoi_volume_A3": 14.3, "from_the_nearest_Rh_site_A": 1.56}, "Se_to_that_A": 4.49, "host_atoms_well_off_their_sites": 4, "over_the_lowest_form_eV": {"r²SCAN": 0.74}}], "lowest_form_over_the_lowest_state_of_Se_here_eV": {"r²SCAN": 0.34, "PBEsol": 0.37, "RPBE": 0.3}, "main_hops": [{"hop": 1, "between_forms": ["D", "C"], "atoms_that_move_A": [["Rh", 2.05], ["Se", 1.7], ["Rh", 1.65], ["Rh", 1.36], ["Rh", 1.12], ["Rh", 1.0]], "Se_at_the_top": {"height_A": 0.35, "neighbours_A": {"Rh": [2.3, 2.31, 2.33, 2.34, 2.49, 2.73]}, "next_atom_beyond_those_A": 2.95, "Voronoi_volume_A3": 13.9, "Bader_charge_e": -0.03}, "top_over_its_two_ends_eV": {"r²SCAN": [0.32, 0.37]}, "top_over_the_lowest_form_eV": {"r²SCAN": 1.06}}, {"hop": 2, "between_forms": ["D", "B"], "atoms_that_move_A": [["Se", 3.05], ["Rh", 2.16], ["Rh", 1.7], ["Rh", 1.57], ["Rh", 1.37], ["Rh", 1.12]], "Se_at_the_top": {"height_A": 0.58, "neighbours_A": {"Rh": [2.35, 2.37, 2.37, 2.39, 2.54]}, "next_atom_beyond_those_A": 2.9, "Voronoi_volume_A3": 14.9, "Bader_charge_e": -0.04}, "top_over_its_two_ends_eV": {"r²SCAN": [0.76, 1.13]}, "top_over_the_lowest_form_eV": {"r²SCAN": 1.5}}], "lowest_route_along_[001]": {"hops_in_a_repeat": 6, "repeat_A": {"[001]": 3.8, "[1-30]": 0.0}, "highest_hop": 1, "migration_barrier_eV": {"r²SCAN": 1.06, "PBEsol": 1.24, "RPBE": 1.01}}, "lowest_route_along_[1-30]": {"hops_in_a_repeat": 6, "repeat_A": {"[001]": 0.0, "[1-30]": 6.01}, "highest_hop": 2, "migration_barrier_eV": {"r²SCAN": 1.5, "PBEsol": 1.69, "RPBE": 1.39}}}], "result": {"in the perfect crystal": {"carried_in_r²SCAN_by": "Se in place of Rh, with one Rh vacancy", "activation_energy_eV": {"r²SCAN": 2.62, "PBEsol": 3.03, "RPBE": 2.49}}, "along [001]": {"carried_in_r²SCAN_by": "Se as an interstitial, or on a site beside an interstitial Rh atom", "activation_energy_eV": {"r²SCAN": 1.4, "PBEsol": 1.61, "RPBE": 1.31}}, "along [1-30]": {"carried_in_r²SCAN_by": "Se as an interstitial, or on a site beside an interstitial Rh atom", "activation_energy_eV": {"r²SCAN": 1.84, "PBEsol": 2.06, "RPBE": 1.69}}, "segregation_energy_eV_negative_if_bound": {"r²SCAN": -1.35, "PBEsol": -1.3, "RPBE": -1.18}, "easiest_top_over_the_lowest_state_in_the_perfect_crystal_eV": {"r²SCAN": 0.04, "PBEsol": 0.31, "RPBE": 0.13}, "easiest_direction_less_the_perfect_crystal_eV": {"r²SCAN": -1.23, "PBEsol": -1.42, "RPBE": -1.18}, "agreement": "The methods agree on the sign. In r²SCAN, PBEsol and RPBE the activation energy is lower along the boundary. They span 0.24 eV, or 17% of the largest.", "with_the_segregation_energy_counted": {"about": "That difference plus the segregation energy is the change in the activation energy of the flux of Se, while it's dilute and in equilibrium with the perfect crystal. A strongly bound one soon fills its sites, and then gains less.", "easiest_direction_less_the_perfect_crystal_eV": {"r²SCAN": -2.58, "PBEsol": -2.72, "RPBE": -2.36}, "agreement": "The methods agree on the sign. In r²SCAN, PBEsol and RPBE that flux has a lower activation energy along the boundary. They span 0.36 eV, or 13% of the largest."}, "log10_rates": {"about": "The common logarithm of (kT/h) exp(−E/kT), per second, with that activation energy as E. The prefactor is assumed, and entropies and correlation are left out, so it may be off by a few powers of ten.", "at_100_C": {"easiest direction": {"r²SCAN": -6.0, "PBEsol": -8.9, "RPBE": -4.8, "spread": 4.1}, "perfect crystal": {"r²SCAN": -22.5, "PBEsol": -28.0, "RPBE": -20.7, "spread": 7.3}}, "at_400_C": {"easiest direction": {"r²SCAN": 2.7, "PBEsol": 1.1, "RPBE": 3.3, "spread": 2.2}, "perfect crystal": {"r²SCAN": -6.5, "PBEsol": -9.5, "RPBE": -5.5, "spread": 4.0}}}}, "structures": {"of": "Se as an interstitial, or on a site beside an interstitial Rh atom, at the boundary, relaxed in r²SCAN", "cell_A": [[7.6012, 6.0093, 0.0], [-7.6012, 6.0093, 0.0], [0.0, 0.0, 23.541]], "boundary_at_z_A": 11.77, "symbols": "Rh Rh Rh Rh Rh Rh Rh Rh Rh Rh Rh Rh Rh Rh Rh Rh Rh Rh Rh Rh Rh Rh Rh Rh Rh Rh Rh Rh Rh Rh Rh Rh Rh Rh Rh Rh Rh Rh Rh Rh Rh Rh Rh Rh Rh Rh Rh Rh Rh Rh Rh Rh Rh Rh Rh Rh Rh Rh Rh Rh Rh Rh Rh Rh Rh Rh Rh Rh Rh Rh Rh Rh Rh Rh Rh Rh Rh Rh Rh Rh Rh Rh Rh Rh Rh Rh Rh Rh Rh Rh Rh Rh Rh Rh Rh Rh Rh Rh Rh Rh Rh Rh Rh Rh Rh Rh Rh Rh Rh Rh Rh Rh Rh Rh Rh Rh Rh Rh Rh Rh Rh Rh Rh Rh Rh Rh Rh Rh Rh Rh Rh Rh Rh Rh Rh Rh Rh Rh Rh Rh Rh Rh Rh Rh Rh Rh Rh Rh Rh Rh Rh Rh Se", "lowest_form_A": [[-1.9, 8.8, 0.58], [-3.8, 6.89, 0.99], [-1.9, 11.11, 1.77], [-1.9, 8.11, 21.77], [-3.8, 9.9, 22.55], [-1.9, 11.8, 22.96], [1.9, 2.79, 0.58], [0.0, 0.88, 0.99], [1.9, 5.11, 1.77], [1.9, 2.1, 21.77], [0.0, 3.89, 22.55], [1.9, 5.79, 22.96], [1.9, 8.8, 0.58], [0.0, 6.89, 0.99], [1.9, 11.11, 1.77], [1.9, 8.11, 21.77], [0.0, 9.9, 22.55], [1.9, 11.8, 22.96], [5.7, 8.8, 0.58], [3.8, 6.89, 0.99], [5.7, 11.11, 1.77], [5.7, 8.11, 21.77], [3.8, 9.9, 22.55], [5.7, 11.8, 22.96], [-3.8, 9.31, 2.25], [-1.9, 7.51, 2.84], [-3.81, 11.7, 3.47], [-1.91, 9.9, 4.1], [-3.8, 8.11, 4.66], [-1.9, 6.31, 5.25], [-3.82, 10.51, 5.86], [-1.9, 8.7, 6.49], [-3.8, 6.91, 7.04], [-1.91, 11.12, 7.6], [-3.83, 9.3, 8.22], [-1.88, 7.49, 8.91], [-3.82, 11.73, 9.41], [-3.81, 8.1, 10.71], [-2.06, 6.08, 11.2], [-2.05, 9.22, 12.39], [-3.81, 11.13, 12.86], [-1.92, 6.9, 13.55], [-3.82, 8.71, 14.12], [-1.91, 10.52, 14.7], [-3.8, 6.31, 15.29], [-1.9, 8.12, 15.91], [-3.81, 9.92, 16.5], [-1.9, 11.71, 17.08], [-3.8, 7.51, 17.68], [-1.9, 9.32, 18.3], [-3.8, 11.11, 18.88], [-1.9, 6.89, 19.44], [-3.8, 8.7, 20.07], [-1.9, 10.52, 20.7], [-3.8, 6.31, 21.29], [0.0, 3.3, 2.25], [1.9, 1.5, 2.84], [-0.0, 5.7, 3.47], [1.9, 3.89, 4.09], [-0.0, 2.09, 4.65], [1.91, 0.31, 5.23], [-0.0, 4.5, 5.86], [1.88, 2.69, 6.46], [-0.0, 0.9, 7.03], [1.87, 5.11, 7.64], [-0.0, 3.29, 8.26], [1.89, 1.48, 8.87], [-0.0, 5.71, 9.53], [1.9, 3.86, 9.97], [-0.0, 2.12, 10.77], [1.95, 0.23, 11.19], [1.92, 3.19, 12.35], [-0.0, 5.03, 12.77], [1.91, 0.9, 13.58], [-0.0, 2.68, 14.05], [1.88, 4.49, 14.65], [-0.0, 0.3, 15.31], [1.89, 2.11, 15.92], [-0.0, 3.9, 16.48], [1.89, 5.7, 17.06], [-0.0, 1.51, 17.71], [1.9, 3.31, 18.3], [-0.0, 5.1, 18.87], [1.9, 0.89, 19.45], [-0.0, 2.7, 20.08], [1.9, 4.51, 20.7], [-0.0, 0.3, 21.29], [0.0, 9.31, 2.26], [1.9, 7.51, 2.84], [-0.0, 11.7, 3.47], [1.9, 9.9, 4.1], [0.0, 8.1, 4.67], [1.9, 6.31, 5.24], [-0.0, 10.52, 5.84], [1.89, 8.7, 6.49], [-0.0, 6.91, 7.09], [1.9, 11.12, 7.6], [-0.0, 9.31, 8.23], [1.88, 7.49, 8.91], [-0.0, 11.77, 9.44], [2.05, 9.93, 9.93], [-0.01, 7.47, 11.76], [2.05, 6.08, 11.19], [2.04, 9.22, 12.39], [-0.01, 11.25, 12.85], [1.91, 6.9, 13.55], [-0.0, 8.74, 14.13], [1.9, 10.52, 14.7], [-0.0, 6.31, 15.27], [1.9, 8.12, 15.91], [-0.0, 9.91, 16.51], [1.89, 11.71, 17.08], [-0.0, 7.5, 17.68], [1.9, 9.32, 18.3], [-0.0, 11.12, 18.89], [1.9, 6.89, 19.44], [-0.0, 8.7, 20.07], [1.9, 10.52, 20.7], [-0.0, 6.3, 21.28], [3.8, 9.31, 2.25], [5.7, 7.51, 2.84], [3.8, 11.71, 3.47], [5.7, 9.9, 4.09], [3.8, 8.1, 4.66], [5.69, 6.32, 5.23], [3.81, 10.51, 5.86], [5.72, 8.7, 6.46], [3.79, 6.91, 7.04], [5.72, 11.12, 7.64], [3.83, 9.3, 8.22], [5.71, 7.49, 8.87], [3.81, 11.73, 9.41], [5.69, 9.87, 9.96], [3.81, 8.1, 10.71], [5.64, 6.24, 11.19], [5.67, 9.2, 12.35], [3.79, 11.13, 12.86], [5.68, 6.91, 13.58], [3.82, 8.71, 14.12], [5.72, 10.5, 14.65], [3.79, 6.31, 15.29], [5.71, 8.12, 15.92], [3.81, 9.92, 16.49], [5.7, 11.7, 17.06], [3.8, 7.5, 17.68], [5.7, 9.32, 18.3], [3.8, 11.11, 18.88], [5.69, 6.89, 19.45], [3.8, 8.7, 20.07], [5.7, 10.52, 20.7], [3.8, 6.31, 21.29], [-2.06, 9.93, 9.93], [-0.0, 9.73, 11.04]], "top_of_the_easiest_route_A": [[-1.9, 8.8, 0.58], [-3.8, 6.89, 0.99], [-1.9, 11.11, 1.77], [-1.9, 8.11, 21.77], [-3.8, 9.9, 22.55], [-1.9, 11.8, 22.96], [1.9, 2.79, 0.58], [0.0, 0.88, 0.99], [1.9, 5.11, 1.77], [1.9, 2.1, 21.77], [0.0, 3.89, 22.55], [1.9, 5.79, 22.96], [1.9, 8.8, 0.58], [0.0, 6.89, 0.99], [1.9, 11.11, 1.77], [1.9, 8.11, 21.77], [0.0, 9.9, 22.55], [1.9, 11.8, 22.96], [5.7, 8.8, 0.58], [3.8, 6.89, 0.99], [5.7, 11.11, 1.77], [5.7, 8.11, 21.77], [3.8, 9.9, 22.55], [5.7, 11.8, 22.96], [-3.8, 9.33, 2.24], [-1.9, 7.53, 2.84], [-3.8, 11.73, 3.46], [-1.9, 9.93, 4.09], [-3.8, 8.15, 4.65], [-1.89, 6.36, 5.23], [-3.8, 10.56, 5.85], [-1.9, 8.76, 6.48], [-3.79, 6.99, 7.02], [-1.91, 11.19, 7.61], [-1.94, 7.6, 8.92], [-3.78, 11.8, 9.49], [-1.76, 10.03, 10.0], [-4.49, 6.56, 11.34], [-1.85, 6.26, 11.2], [-1.85, 9.14, 12.4], [-3.8, 11.06, 12.73], [-1.91, 6.82, 13.6], [-3.82, 8.64, 14.07], [-1.96, 10.42, 14.71], [-3.8, 6.25, 15.31], [-1.92, 8.05, 15.92], [-3.82, 9.84, 16.5], [-1.93, 11.65, 17.09], [-3.81, 7.46, 17.69], [-1.91, 9.27, 18.31], [-3.81, 11.07, 18.88], [-1.91, 6.86, 19.45], [-3.81, 8.68, 20.08], [-1.9, 10.5, 20.7], [-3.8, 6.29, 21.29], [0.0, 3.32, 2.24], [1.91, 1.52, 2.84], [0.0, 5.72, 3.46], [1.91, 3.92, 4.09], [0.01, 2.14, 4.65], [1.91, 0.35, 5.23], [0.01, 4.55, 5.85], [1.91, 2.76, 6.48], [0.02, 0.98, 7.02], [1.9, 5.2, 7.64], [0.0, 3.38, 8.24], [1.96, 1.58, 8.89], [-0.02, 5.81, 9.46], [1.84, 4.04, 9.98], [-0.03, 2.4, 10.71], [-3.76, 8.78, 10.8], [1.84, 3.22, 12.39], [-0.02, 5.07, 12.78], [1.86, 0.84, 13.62], [-0.03, 2.64, 14.1], [1.88, 4.43, 14.67], [-0.04, 0.25, 15.33], [1.89, 2.05, 15.92], [-0.01, 3.84, 16.51], [1.89, 5.64, 17.08], [-0.01, 1.45, 17.7], [1.89, 3.26, 18.31], [-0.01, 5.06, 18.88], [1.89, 0.85, 19.46], [-0.0, 2.67, 20.08], [1.9, 4.49, 20.7], [-0.0, 0.28, 21.29], [0.0, 9.32, 2.25], [1.9, 7.53, 2.84], [0.0, 11.73, 3.47], [1.9, 9.93, 4.09], [-0.0, 8.14, 4.67], [1.9, 6.35, 5.24], [0.01, 10.56, 5.86], [1.91, 8.74, 6.47], [-0.0, 6.98, 7.06], [1.91, 11.18, 7.61], [0.03, 9.36, 8.26], [1.91, 7.58, 8.9], [0.01, 11.78, 9.3], [1.95, 10.01, 10.04], [0.0, 8.18, 10.72], [1.89, 6.3, 11.2], [1.89, 9.13, 12.38], [-0.08, 10.93, 12.99], [1.89, 6.81, 13.58], [-0.01, 8.58, 14.12], [1.9, 10.42, 14.7], [-0.01, 6.22, 15.31], [1.9, 8.04, 15.93], [-0.01, 9.86, 16.5], [1.89, 11.65, 17.08], [-0.01, 7.46, 17.69], [1.89, 9.28, 18.31], [-0.01, 11.07, 18.88], [1.89, 6.86, 19.46], [-0.01, 8.68, 20.08], [1.9, 10.5, 20.7], [-0.0, 6.29, 21.29], [3.8, 9.32, 2.25], [5.71, 7.53, 2.84], [3.8, 11.73, 3.46], [5.71, 9.93, 4.09], [3.81, 8.14, 4.66], [5.71, 6.36, 5.24], [3.81, 10.55, 5.85], [5.71, 8.75, 6.46], [3.8, 6.96, 7.05], [5.74, 11.18, 7.6], [3.81, 9.34, 8.24], [5.69, 7.58, 8.86], [3.85, 11.71, 9.23], [5.65, 10.0, 9.99], [3.81, 8.18, 10.73], [5.69, 6.3, 11.21], [5.67, 9.14, 12.38], [3.84, 10.92, 12.97], [5.65, 6.82, 13.62], [3.78, 8.59, 14.1], [5.72, 10.42, 14.69], [3.78, 6.22, 15.31], [5.69, 8.05, 15.94], [3.79, 9.86, 16.5], [5.7, 11.65, 17.08], [3.79, 7.46, 17.7], [5.7, 9.27, 18.31], [3.79, 11.07, 18.88], [5.69, 6.86, 19.46], [3.79, 8.68, 20.08], [5.7, 10.5, 20.71], [3.8, 6.29, 21.29], [-3.79, 9.42, 8.25], [0.81, 0.33, 11.42]]}, "notes_on_the_results": {"doubts": ["For Se as an interstitial, or on a site beside an interstitial Rh atom, at the boundary: its highest hop along [001] moves 6 atoms at once, by 8.9 Å in all, in a cell only 9.7 Å wide, so its barrier may depend on that width.", "For Se as an interstitial, or on a site beside an interstitial Rh atom, at the boundary: its highest hop along [1-30] moves 6 atoms at once, by 11.0 Å in all, in a cell only 9.7 Å wide, so its barrier may depend on that width."]}, "run_times": ["search for forms and paths on the learned potential PET-MAD, 26 runs (107 to 153 atoms): 2 to 1,263 s each on 8 vCPUs (AMD EPYC, Intel Xeon).", "search for forms and paths on the learned potential PET-MAD, 2 runs (151 to 153 atoms): 3,056 to 6,408 s each on 16 vCPUs (AMD EPYC).", "force constants on the learned potential PET-MAD, from which DFT's optimiser starts, 19 runs (151 to 153 atoms): 48 to 220 s each on 8 vCPUs (AMD EPYC, Intel Xeon).", "r²SCAN relaxations of forms, paths and saddles in the DFT code, 26 runs (151 to 153 atoms): 16 to 205 s each on one H100.", "r²SCAN single point, with a search for lower electronic states, in the DFT code, 24 runs (107 to 153 atoms): 35 to 68 s each on one H100.", "PBEsol stresses of the perfect crystal, for its lattice, in the DFT code (1 atoms): 6 s on 16 vCPUs (AMD EPYC).", "PBEsol single point, with a search for lower electronic states, in the DFT code, 9 runs (151 to 153 atoms): 25 to 39 s each on one H100.", "RPBE stresses of the perfect crystal, for its lattice, in the DFT code (1 atoms): 5 s on 16 vCPUs (AMD EPYC).", "RPBE single point, with a search for lower electronic states, in the DFT code, 9 runs (151 to 153 atoms): 26 to 38 s each on one H100.", "r²SCAN single point, with a search for lower electronic states, in the DFT code, 2 runs (108 to 152 atoms): 39 to 40 s each on one H200.", "PBEsol single point, with a search for lower electronic states, in the DFT code (152 atoms): 24 s on one H200.", "RPBE single point, with a search for lower electronic states, in the DFT code (152 atoms): 23 s on one H200.", "r²SCAN relaxations of forms, paths and saddles in the DFT code, 4 runs (107 to 108 atoms): 264 to 1,033 s each on 8 vCPUs (AMD EPYC 9755).", "PBEsol single point, with a search for lower electronic states, in the DFT code, 4 runs (107 to 108 atoms): 139 to 460 s each on 8 vCPUs (AMD EPYC, AMD EPYC 9755).", "RPBE single point, with a search for lower electronic states, in the DFT code, 4 runs (107 to 108 atoms): 259 to 596 s each on 8 vCPUs (AMD EPYC, AMD EPYC 9755)."]}